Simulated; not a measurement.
{"formula": "MgAl2O4", "space_group": "Fd-3m", "property": "a dopant's or impurity's charge states, levels and formation energy", "of": {"defect": "Li on Al's site"}, "series": ["Guests on Al's site in MgAl2O4 (Fd-3m)", "Li on Al's site in different crystals"], "results": {"r²SCAN": {"method": {"name": "r²SCAN supercell at one k-point, searched from several starting structures in PBEsol, corrected for its size, and set against HSE06's band edges, with the energies of the states that are stable or nearly so from a larger supercell of 182 atoms", "program": "VASP 6.6.1 for the supercells and the alignment of the band edges, and our DFT code for the host's permittivities, gap in HSE06 and competing phases, with our own scripts for the search, the relaxations and the size correction", "known_error": "As it's run here, against 16 measured levels of s and p elements on a site (12 in Si or Ge), this method was 0.09 eV off on average, or 7% of the gap (34% at worst), where guessing mid-gap is 31% off. That passed our mark. It gave no value for 2 more. The tests of the method as it's run here weren't blind: the calculation, and our rules for which values count, were refined after results on those cases had been seen, though nothing was fitted to them. Localised holes have come out as much as 0.8 eV too deep, which for Zn in Ga₂O₃ was 108% of the measured depth. Formation energies were checked only for 8 interstitial 3d metals in Si, and were 0.43 eV (16%) from measured ones on average, and mostly too low.", "formation_energies": "They are VASP's, all lowered by 0.04 eV, which is our DFT code's difference from it on single points at a charge of −2, each with its own elements. That is because VASP's PAW files here are lighter."}, "values": {"host_band_gap_in_HSE06_eV": 7.18, "stable_charges": [0, -1, -2], "further_charges_may_be_stable": true, "transition_levels": [{"charges": "0/-1", "above_valence_band_eV": null, "below_conduction_band_eV": null}, {"charges": "-1/-2", "rests_on": "the carrier's orbital in the distorted cell without it, which avoids self-interaction", "above_valence_band_eV": 2.78, "below_conduction_band_eV": 4.41, "kind": "hole localised at the defect"}], "formation_energy_with_fermi_level_at_valence_band_top_eV": {"0": null, "-1": 5.1, "-2": 7.88}, "formation_energy_with_fermi_level_in_mid_gap_eV": 0.7, "growth_for_these_energies": {"favours_the_defect": "most", "chemical_potentials_from_elements_at_0_K_eV": {"Li": -2.9, "Al": -6.77}, "in_equilibrium_with": ["O₂ gas at 1000 K and 1 bar", "solid MgO from the Materials Project", "solid LiAlO₂ from the Materials Project"]}, "unpaired_electrons": {"-1": 1, "-2": 0}, "capture_of_a_carrier": {"charge_before": -1, "captures": "electron", "zero_phonon_line_eV": 4.4, "relaxation_energy_eV": 1.32, "mean_phonon_energy_meV": 76, "huang_rhys_factor": 17.4, "classical_barrier_to_nonradiative_capture_eV": 1.81, "emission_peak_if_radiative_eV": 3.09, "emission_width_at_300_K_eV": 0.79}}, "bader_charges": {"method": "Bader's partition of r²SCAN's density in our DFT code, on VASP's structures and spins, in units of e. They are usually much smaller than formal charges.", "by_the_cell's_charge": {"−2": {"guest": 0.89, "atom_that_it_replaces": 2.59, "nearest_neighbours": [{"element": "O", "count": 6, "mean_charge": -1.72, "in_the_perfect_crystal": -1.73}]}}}, "second_code": {"method": "Our DFT code repeated the stable states in r²SCAN as single points on VASP's structures and spins, with its own PAW files and its own energies of the elements. It then searched each for a lower electronic state, with the spin free and the atoms held. The structures, the band edges, any change in a larger supercell and any hydrogen-like estimate are taken from the first calculation, so those aren't checked. For a localised carrier only the closed shell at its structure was repeated, since its energy is taken from that.", "levels_above_valence_band": {"(−1/−2)": {"VASP_eV": 2.78, "dft_eV": 2.75, "difference_as_percent_of_the_gap": -0.4}}, "formation_energy_from_the_elements_in_mid_gap": {"VASP_eV": 4.6, "dft_eV": 4.56, "difference_as_percent": -0.9}, "search_by_charge": {"−2": "It found no state more than 0.05 eV lower."}}}, "HSE06": {"method": {"name": "HSE06 supercell at one k-point, with the atoms relaxed from where r²SCAN left them after a search in PBEsol, and also from where the other hybrid did, and from its own state with a further hole, and corrected for its size, with r²SCAN's changes of energy in a larger supercell of 182 atoms", "program": "Our DFT code, after the semilocal runs in VASP 6.6.1, with our own scripts for the search, the relaxations and the size correction", "known_error": "As it's run here, against 18 measured levels of s and p elements on a site (13 in Si or Ge), this method was 0.08 eV off on average, or 9% of the gap (36% at worst), and mostly too high, where guessing mid-gap is 32% off. That passed our mark. The tests of the method as it's run here weren't blind: the calculation, and our rules for which values count, were refined after results on those cases had been seen, though nothing was fitted to them. It usually binds a localised hole less deeply than the study in r²SCAN does."}, "values": {"host_band_gap_eV": 7.18, "stable_charges": [1, 0, -1, -2], "transition_levels": [{"charges": "+1/0", "above_valence_band_eV": 0.77, "below_conduction_band_eV": 6.41}, {"charges": "0/-1", "above_valence_band_eV": 1.49, "below_conduction_band_eV": 5.69}, {"charges": "-1/-2", "above_valence_band_eV": 1.81, "below_conduction_band_eV": 5.38}], "capture_of_a_carrier": {"charge_before": -1, "captures": "electron", "zero_phonon_line_eV": 5.38, "relaxation_energy_eV": 1.31, "mean_phonon_energy_meV": 75, "huang_rhys_factor": 17.6, "classical_barrier_to_nonradiative_capture_eV": 3.15, "emission_peak_if_radiative_eV": 4.06, "emission_width_at_300_K_eV": 0.78}}}, "DD-RSH-CAM": {"method": {"name": "DD-RSH-CAM supercell at one k-point, with the atoms relaxed from where r²SCAN left them after a search in PBEsol, and from its own state with a further hole, and corrected for its size, with r²SCAN's changes of energy in a larger supercell of 182 atoms", "program": "Our DFT code, after the semilocal runs in VASP 6.6.1, with our own scripts for the search, the relaxations and the size correction", "known_error": "As it's run here, against 16 measured levels of s and p elements on a site (13 in Si or Ge), this method was 0.10 eV off on average, or 10% of the gap (42% at worst), and mostly too high, where guessing mid-gap is 31% off. That passed our mark. It gave no value for 2 more. The tests of the method as it's run here weren't blind: the calculation, and our rules for which values count, were refined after results on those cases had been seen, though nothing was fitted to them. Localised holes have come out over 1 eV too deep, which for Li in MgO is over 150% of the measured depth."}, "values": {"host_band_gap_eV": 9.23, "stable_charges": [2, 1, 0, -1, -2], "transition_levels": [{"charges": "+2/+1", "above_valence_band_eV": 1.26, "below_conduction_band_eV": 7.97}, {"charges": "+1/0", "above_valence_band_eV": 2.03, "below_conduction_band_eV": 7.21}, {"charges": "0/-1", "above_valence_band_eV": 3.13, "below_conduction_band_eV": 6.1}, {"charges": "-1/-2", "above_valence_band_eV": 3.43, "below_conduction_band_eV": 5.81}], "capture_of_a_carrier": {"charge_before": -1, "captures": "electron", "zero_phonon_line_eV": 5.81, "relaxation_energy_eV": 1.66, "mean_phonon_energy_meV": 73, "huang_rhys_factor": 22.8, "classical_barrier_to_nonradiative_capture_eV": 2.6, "emission_peak_if_radiative_eV": 4.15, "emission_width_at_300_K_eV": 0.87}}}}, "agreement": "The functionals r²SCAN, HSE06 and DD-RSH-CAM agree that this defect can turn negative (an acceptor level), but not on whether it can also turn positive (a donor level): in r²SCAN it is stable at a charge of 0, −1 and −2; in HSE06 at +1, 0, −1 and −2; in DD-RSH-CAM at +2, +1, 0, −1 and −2. A level counts here however deep it is, and needn't dope the crystal. In r²SCAN a state at a disputed charge isn't counted, so that difference may not be real. Further charges may be stable in r²SCAN. Of the levels that can be compared, (−1/−2) differs most: r²SCAN, HSE06 and DD-RSH-CAM put it 39%, 25% and 37% of the way up their gaps, and differ by 14% of the gap. Levels that aren't settled in r²SCAN are left out of this comparison, and may differ more. These results aren't independent: the hybrids start from r²SCAN's structures and spins, from each other's, or from their own with a further hole, and try no other charge, and r²SCAN takes HSE06's band edges. At a charge of +2 the two hybrids ended in different structures. Each tried the other's only where its notes say so, and no value of r²SCAN's comes from either.", "formation_energy_from_the_elements_in_mid_gap": {"about": "The guest comes from its element at 0 K, and any atom that it replaces returns to its own, so no compound limits their chemical potentials. The Fermi level is in the middle of HSE06's gap, and each method has its own lowest charge there. The elements have r²SCAN's structures and magnetic orders in each method, but for weak moments and moves worth under 0.05 eV, and any change that r²SCAN found in a larger supercell is added in each, unless the notes on HSE06 say otherwise. Unless it's noted otherwise, the r²SCAN and rev-vdW-DF2 values are VASP's, shifted by our DFT code's difference from it on single points in r²SCAN. The HSE06 value comes from the same code and supercells as its levels, with no dispersion forces. The rev-vdW-DF2 value comes from single points in VASP on r²SCAN's structures and spins, at each charge within 0.5 eV of the lowest in r²SCAN. HSE06's and rev-vdW-DF2's formation energies haven't been checked against measurements.", "r²SCAN": {"program": "VASP, shifted towards our DFT code", "charge": -2, "energy_eV": 4.56}, "HSE06": {"program": "our DFT code", "charge": -2, "energy_eV": 4.43, "by_charge_with_fermi_level_at_valence_band_top_eV": {"+1": 7.54, "0": 8.32, "−1": 9.81, "−2": 11.62}}, "rev-vdW-DF2": {"program": "VASP, shifted towards our DFT code", "charge": -2, "energy_eV": 4.35}, "agreement": {"on_the_sign": "they agree", "spread_eV": 0.21, "spread_as_percent_of_the_mean_size": 5}}, "explaining_quantities": {"about": "These are for the first supercell, and the charges that came out stable, except those whose energy is only an estimate. Each functional relaxes from the last one's structure, and stops once it's predicted to gain under 8 meV more (16 in r²SCAN, after its first step), so distances may be a few hundredths of an Å off its own minimum, or still the last one's. One k-point can split bonds that should be equal, by as much as 6% for a soft centre in a narrow gap, and so a splitting of that size doesn't show a real distortion. A guest's move off its site may be false too. Orbitals are Kohn–Sham ones at the supercell's one k-point, which misses the band edges, and count from that functional's own valence-band top with no correction for the cell's charge, so they aren't transition levels. The nearest atoms needn't all be bonded.", "host_band_edges_on_r²SCAN's_structure_with_the_mean_potentials_aligned": {"r²SCAN": {"valence_band_top_eV": 0.0, "conduction_band_bottom_eV": 6.2}, "HSE06": {"valence_band_top_eV": -0.86, "conduction_band_bottom_eV": 6.32}}, "host_static_permittivity_in_r²SCAN_principal_values": [8.0, 8.0, 8.0], "r²SCAN": {"moments_and_shares": "within VASP's atomic spheres", "nearest_atoms_of_the_replaced_atom_Å": {"O": [1.92, 1.92, 1.92, 1.92, 1.92, 1.92]}, "by_charge": {"-1": {"nearest_atoms_Å": {"O": [1.93, 2.04, 2.05, 2.05, 2.07, 2.34]}, "guest_off_its_site_Å": 0.19, "largest_move_of_a_host_atom_Å": 0.25, "percent_of_the_trapped_carrier_on_the_guest": 1}, "-2": {"no_atom_moved_in_this_functional": true, "nearest_atoms_Å": {"O": [2.06, 2.06, 2.07, 2.09, 2.09, 2.1]}, "guest_off_its_site_Å": 0.02, "largest_move_of_a_host_atom_Å": 0.18, "the_cell's_moment_μB": 0, "highest_filled_orbital": {"eV": 0.88, "percent_on_the_guest": 0}, "lowest_empty_orbital": {"eV": 7.17, "percent_on_the_guest": 0}}}}, "HSE06": {"moments_and_shares": "Hirshfeld's and Voronoi's, in our DFT code", "nearest_atoms_of_the_replaced_atom_Å": {"O": [1.92, 1.92, 1.92, 1.92, 1.92, 1.92]}, "by_charge": {"+1": {"nearest_atoms_Å": {"O": [1.88, 1.89, 1.9, 1.92, 1.98, 2.5]}, "guest_off_its_site_Å": 0.38, "largest_move_of_a_host_atom_Å": 0.73, "the_cell's_moment_μB": 1, "moment_on_the_guest_μB": 0.01, "highest_filled_orbital": {"eV": 0.26, "percent_on_the_guest": 2}, "lowest_empty_orbital": {"eV": 2.02, "percent_on_the_guest": 1}}, "0": {"nearest_atoms_Å": {"O": [1.88, 1.89, 2.0, 2.02, 2.37, 2.4]}, "guest_off_its_site_Å": 0.33, "largest_move_of_a_host_atom_Å": 0.25, "the_cell's_moment_μB": 2, "moment_on_the_guest_μB": 0.01, "highest_filled_orbital": {"eV": 0.2, "percent_on_the_guest": 2}, "lowest_empty_orbital": {"eV": 1.85, "percent_on_the_guest": 2}}, "-1": {"nearest_atoms_Å": {"O": [1.92, 2.04, 2.05, 2.06, 2.07, 2.35]}, "guest_off_its_site_Å": 0.19, "largest_move_of_a_host_atom_Å": 0.26, "the_cell's_moment_μB": 1, "moment_on_the_guest_μB": 0.01, "highest_filled_orbital": {"eV": 0.64, "percent_on_the_guest": 2}, "lowest_empty_orbital": {"eV": 1.97, "percent_on_the_guest": 2}}, "-2": {"nearest_atoms_Å": {"O": [2.07, 2.08, 2.08, 2.09, 2.1, 2.11]}, "guest_off_its_site_Å": 0.02, "largest_move_of_a_host_atom_Å": 0.19, "the_cell's_moment_μB": 0, "highest_filled_orbital": {"eV": 0.79, "percent_on_the_guest": 2}, "lowest_empty_orbital": {"eV": 8.15, "percent_on_the_guest": 0}}}}, "DD-RSH-CAM": {"moments_and_shares": "Hirshfeld's and Voronoi's, in our DFT code", "nearest_atoms_of_the_replaced_atom_Å": {"O": [1.91, 1.91, 1.91, 1.91, 1.91, 1.91]}, "by_charge": {"+2": {"nearest_atoms_Å": {"O": [1.76, 1.77, 2.19, 2.21, 2.49, 2.49]}, "guest_off_its_site_Å": 0.48, "largest_move_of_a_host_atom_Å": 0.24, "the_cell's_moment_μB": 4, "moment_on_the_guest_μB": 0.04, "highest_filled_orbital": {"eV": -0.16, "percent_on_the_guest": 0}, "lowest_empty_orbital": {"eV": 3.76, "percent_on_the_guest": 7}}, "+1": {"nearest_atoms_Å": {"O": [1.88, 1.89, 1.92, 1.95, 1.96, 2.51]}, "guest_off_its_site_Å": 0.38, "largest_move_of_a_host_atom_Å": 0.79, "the_cell's_moment_μB": 1, "moment_on_the_guest_μB": 0.01, "highest_filled_orbital": {"eV": 0.24, "percent_on_the_guest": 2}, "lowest_empty_orbital": {"eV": 5.41, "percent_on_the_guest": 2}}, "0": {"nearest_atoms_Å": {"O": [1.87, 1.87, 2.03, 2.04, 2.45, 2.45]}, "guest_off_its_site_Å": 0.38, "largest_move_of_a_host_atom_Å": 0.28, "the_cell's_moment_μB": 2, "moment_on_the_guest_μB": 0.01, "highest_filled_orbital": {"eV": 0.18, "percent_on_the_guest": 2}, "lowest_empty_orbital": {"eV": 5.09, "percent_on_the_guest": 3}}, "-1": {"nearest_atoms_Å": {"O": [1.91, 2.06, 2.07, 2.07, 2.08, 2.42]}, "guest_off_its_site_Å": 0.22, "largest_move_of_a_host_atom_Å": 0.29, "the_cell's_moment_μB": 1, "moment_on_the_guest_μB": 0.01, "highest_filled_orbital": {"eV": 0.6, "percent_on_the_guest": 2}, "lowest_empty_orbital": {"eV": 5.32, "percent_on_the_guest": 3}}, "-2": {"nearest_atoms_Å": {"O": [2.08, 2.09, 2.09, 2.1, 2.11, 2.12]}, "guest_off_its_site_Å": 0.02, "largest_move_of_a_host_atom_Å": 0.2, "the_cell's_moment_μB": 0, "highest_filled_orbital": {"eV": 0.74, "percent_on_the_guest": 2}, "lowest_empty_orbital": {"eV": 10.26, "percent_on_the_guest": 0}}}}}, "structure": {"host": {"relaxed_in": "r²SCAN", "relaxed_by": "our DFT code", "origin_choice": 2, "cell": {"a": 8.085}, "sites": [["Mg", "8a", 0.125, 0.125, 0.125], ["Al", "16d", 0.5, 0.5, 0.5], ["O", "32e", 0.2636, 0.2636, 0.2636]], "starting_structure": "a measured one from the Crystallography Open Database"}, "defect_in_r²SCAN": {"supercell_vectors_Å": [[-8.085, -4.042, 4.042], [-4.042, 4.042, 8.085], [-4.042, 8.085, -4.042]], "the_16_nearest_atoms_from_the_guest_by_charge_Å": {"-1": [["O", -0.17, -1.91, -0.18], ["O", 0.14, 0.37, 2.0], ["O", -2.04, 0.04, -0.17], ["O", 2.02, 0.37, 0.13], ["O", -0.16, 0.04, -2.06], ["O", 0.17, 2.33, 0.15], ["Al", -2.01, -1.82, -0.04], ["Al", -0.02, -1.81, -2.02], ["Al", 1.99, 0.21, 1.98], ["Al", -2.0, 0.17, -2.02], ["Al", 0.02, 2.18, 2.09], ["Al", 2.1, 2.19, 0.0], ["Mg", 0.99, -2.85, 0.98], ["Mg", -0.99, -0.81, 2.98], ["Mg", 3.0, -0.81, -1.01], ["O", -1.95, -1.75, -1.96]], "-2": [["O", -0.15, -2.05, -0.17], ["O", -2.05, -0.15, -0.17], ["O", 0.18, 0.18, 2.06], ["O", -0.15, -0.15, -2.08], ["O", 2.08, 0.18, 0.16], ["O", 0.17, 2.09, 0.15], ["Al", -1.99, -1.98, -0.03], ["Al", -1.99, -0.01, -2.01], ["Al", -0.01, -1.98, -2.01], ["Al", 2.01, 0.04, 1.99], ["Al", 0.03, 2.02, 1.99], ["Al", 2.01, 2.01, 0.01], ["Mg", -0.98, -0.99, 2.99], ["Mg", -2.99, 1.02, 0.98], ["Mg", 1.01, -3.0, 0.99], ["Mg", 3.01, -0.99, -1.0]]}}}, "notes": {"on all the methods": ["Charges from +2 to −2 were calculated, in a supercell of 84 atoms whose images lie 9.9 Å apart. There, at one mean-value k-point, away from Γ, VASP relaxed 52 defect structures with PBEsol, and then, with r²SCAN, the best at each charge that the defect held. A relaxation stops, often at its first step in the second functional, once it is predicted to gain under 4 meV more in the first or 8 meV in the second (16 after its first step), and that gain is counted. One that runs out of steps may have up to 50 meV left. The size correction (after Kumagai and Oba) uses a static permittivity of 8.0. Of the structures in PBEsol, 24 began from random distortions, at charges of +2, +1, 0 and −2. Where PBEsol left other forms near the best there, the lowest few were relaxed in r²SCAN too. That stage found no clearly lower state that is counted.", "Only the nearest neighbours are listed, so longer bonds may be left out.", "Every value leaves out spin–orbit coupling, which in r²SCAN hardly changes the host's gap.", "The host was relaxed with its symmetry kept. On a coarser k-mesh that both codes took, VASP's gap with the supercell's PAW files differs from our DFT code's in HSE06 by −0.018 eV (−0.3%), and in DD-RSH-CAM by −0.079 eV (−0.9%). The conduction-band bottom is set by our DFT code's gap, so depths below it from VASP's cells would change by as much against VASP's own.", "DD-RSH-CAM's share of exact exchange comes from the electronic permittivity in r²SCAN, and wasn't made self-consistent. Fitted to the screening in the random-phase approximation on r²SCAN's bands, its inverse range is 1.50 Å⁻¹.", "The search can still miss a lower structure. In 91 settled defects of a random sample, twelve further random starting structures at each charge that they held lowered the least energy at some Fermi level by over 0.1 eV in 11, in r²SCAN's first supercell. The median of those falls was 0.4 eV (17% of the gap), and the largest 1.9 eV. Counting unstable charges too, 27 of 424 states fell by over 0.1 eV. This record's values include no such further random structures.", "To scale any error here, 0.1 eV is 1.4% of this crystal's gap in HSE06. The tests and other runs of ours that the methods' notes cite mostly used earlier builds of the programs."], "on r²SCAN": ["Aligned by the mean electrostatic potential, HSE06's valence-band top lies 0.86 eV below r²SCAN's, and its conduction-band bottom 0.11 eV above r²SCAN's, whose gap is 6.20 eV with the supercell's settings. Unless it is said below, a deep level stays put while those edges move, so its depth changes by that edge's shift.", "With r²SCAN, VASP also relaxed the states that are stable or nearly so in a larger supercell, of 182 atoms whose images lie 12.8 Å apart, and corrected them likewise. That changed their energies by −0.01 eV at −1 with the hole trapped and −0.11 eV at −2. The results include those changes, while the structures and the relaxation that follows a capture are the first cell's. Any other charge takes the change of the nearest one that was repeated without a trapped carrier. Counting from the valence-band top, the first cell alone gave (0/−1) not settled; (−1/−2) at 2.88 eV. A still larger cell might move the formation energy by up to as much again, either way.", "The level (0/−1) isn't given: a further hole may well be held like the one before it, but this method can't show how deeply. At the level (−1/−2) the hole is localised on a single O (one with 2 Al, 1 Li and 1 Mg neighbours). Its energy is taken from the orbital that it empties, in the distorted cell with that orbital filled, since r²SCAN would spread it out, and moves with the valence-band top from r²SCAN to HSE06. It isn't known whether the defect can turn positive.", "At a charge of −2, it has 6 O at 2.06 to 2.10 Å, where Al had 6 O at 1.92 Å. At a charge of −1 the defect has the localised hole. 78% of its orbital is on one O. The O's 2 bonds to Al, of 1.84 Å, lengthen by 0.10 Å, its bond to Mg, of 1.89 Å, lengthens by 0.09 Å, and its bond to Li, of 2.10 Å, lengthens by 0.24 Å.", "At a charge of −1 the defect can capture an electron from the conduction-band bottom, which frees 4.40 eV. The atoms then move, by 1.3 amu^½ Å in mass-weighted distance, and give 1.32 eV to phonons, so the emission peaks at 3.09 eV. Of that relaxation, 0.44 eV is the correction for the cell's size, mostly for the ions' polarisation beyond it. The motion and its forces are only those within the cell. By the forces that set off that motion, the phonons' mean energy is 76 meV, and so the Huang–Rhys factor is 17. That makes the band 0.74 eV wide at half its height in the cold, and 0.79 eV at 300 K. The two states' parabolas cross 1.8 eV up, which is the classical barrier to capture without light. Any error in HSE06's gap passes into these energies. Stiff modes rule the phonons' mean energy, so the Huang–Rhys factor is a lower bound. In our tests of an earlier version of this method in GaN, emission peaks were 0.15 to 0.9 eV too low, or 4 to 26% of its gap.", "These further numbers aren't settled. States at a charge of +1 and 0 aren't counted, since this method can't put a further, loosely held hole on the same footing as the trapped first one. If they are counted, then by r²SCAN's own states, at +2, +1, 0, −1 and −2, without the trapped one, (+1/0) lies 0.33 eV above the valence-band top, and (0/−1) lies 1.55 eV above the valence-band top.", "By this method a hole also traps itself in the perfect crystal, by 0.67 eV, so no more than the rest of its depth binds it to the defect.", "These numbers aren't settled, and are only for information. With the Fermi level at the valence-band top, the formation energy came out at 4.85 eV or less at a charge of 0. A bound isn't a run's energy, but that of the next charge with a weakly bound carrier added.", "O₂ is taken as no richer than at 1000 K and 1 bar, and all else is at 0 K. With the Fermi level less than 3.24 eV below the conduction-band bottom its energy is below zero, so it would form until it had pushed the Fermi level back.", "HSE06 often makes so wide a gap too narrow, by a few tenths of an eV or, in the widest, by over 2 eV, so levels may lie further from one edge or both than is given, and one just inside the true gap may be missed. The edges' error also passes into the formation energies of charged states, and of those with a shallow or localised carrier.", "The chemical potentials rest on energies at 0 K in r²SCAN, by our DFT code, of the elements, the host and any competing phases, each relaxed within its symmetry and searched for lower magnetic states in small cells. Those phases were picked from lists of known and predicted crystals by earlier calculations and learned potentials' estimates, so one may have been missed. Unmeasured cells that seem to be only the host with a little of the guest weren't counted."], "on HSE06": ["Our DFT code then relaxed the perfect cell and eight of the defect's structures in HSE06, on the same lattice. The perfect cell's atoms hardly moved. The valence-band top and the gap of 7.18 eV are HSE06's by our DFT code for the crystal's own cell, whose atoms were relaxed likewise, but on a k-mesh and with its symmetry kept. That hardly changed the gap.", "At each structure's end our DFT code searched for a lower electronic state, with the net spin free. The atoms were held in that search, so it can miss a state that is lower only once they have moved. For the states that count it found none more than 0.03 eV lower.", "At a charge of +2 the defect was also relaxed from the structure and spin that it first had in DD-RSH-CAM, which gave no clearly lower state that it holds tightly. At a charge of +1 the defect was also relaxed from this hybrid's state at a charge of 0, with a further hole put on another O nearby, which gave no clearly lower state with that hole trapped.", "With r²SCAN, VASP also relaxed the states that are stable or nearly so in a larger supercell, of 182 atoms whose images lie 12.8 Å apart, and corrected them likewise. That changed their energies by −0.01 eV at −1 and −0.11 eV at −2. HSE06 wasn't run in that cell, and its energies at those charges are given the same changes. Any other charge takes the change of the nearest one that was repeated without a trapped carrier. Where its own hole is spread and not trapped, that state takes the change of the one without it.", "As the Fermi level rises through the gap, the defect's charge goes from +1 to 0, then −1, then −2. (+1/0) lies 0.77 eV above the valence-band top and 6.41 eV below the conduction-band bottom. (0/−1) lies 1.49 eV above the valence-band top and 5.69 eV below the conduction-band bottom. (−1/−2) lies 1.81 eV above the valence-band top and 5.38 eV below the conduction-band bottom.", "Counting from the valence-band top, the study from r²SCAN's energies, in the same gap, has (0/−1) not settled; (−1/−2) at 2.78 eV. That study's energy at a charge of −1 isn't plain r²SCAN's, whose self-interaction tends to spread a carrier. The trapped hole's energy is taken from its orbital, as calculated in the same structure without that carrier.", "At a charge of −2, it has 6 O at 2.07 to 2.11 Å, where Al had 6 O at 1.92 Å. At a charge of −1, with one unpaired electron and 72% of the atoms' spin on one O, it has 5 O at 1.92 to 2.07 Å, where Al had 6 O at 1.92 Å (of which 1 O is now 2.35 Å away). At a charge of 0, with two unpaired electrons and 73% of the atoms' spin on two O, it has 4 O at 1.88 to 2.02 Å, where Al had 6 O at 1.92 Å (of which 2 O are now 2.38 Å away), and lies 0.3 Å off the site. At a charge of +1, with one unpaired electron and 76% of the atoms' spin on one O, it has 5 O at 1.88 to 1.98 Å, where Al had 6 O at 1.92 Å (of which 1 O is now 2.50 Å away), and lies 0.4 Å off the site, and 2 O atoms have moved 0.7 Å off their sites, and two O have formed a bond of 1.49 Å.", "The defect's own relaxation in HSE06 gained 0.39 eV at +2, 0.36 eV at +1, 0.51 eV at 0, 0.01 eV at −1 and 0.00 eV at −2. With self-interaction taken out, the study in r²SCAN traps a hole 2.78 eV from the valence-band top, at a charge of −1. Methods can differ by half an eV or more on such a carrier, even on one structure.", "At a charge of −1 the defect can capture an electron from the conduction-band bottom, which frees 5.38 eV. The atoms then move, by 1.4 amu^½ Å in mass-weighted distance, and give 1.31 eV to phonons, so the emission peaks at 4.06 eV. Of that relaxation, 0.44 eV is the correction for the cell's size, mostly for the ions' polarisation beyond it. The motion and its forces are only those within the cell. By the forces that set off that motion, the phonons' mean energy is 75 meV, and so the Huang–Rhys factor is 18. That makes the band 0.74 eV wide at half its height in the cold, and 0.78 eV at 300 K. The two states' parabolas cross 3.1 eV up, which is the classical barrier to capture without light. Any error in HSE06's gap passes into these energies. Stiff modes rule the phonons' mean energy, so the Huang–Rhys factor is a lower bound. This hybrid's light, as it's calculated here, wasn't checked against measurement.", "HSE06 often makes so wide a gap too narrow, by a few tenths of an eV or, in the widest, by over 2 eV, so levels may lie further from one edge or both than is given, and one just inside the true gap may be missed.", "The search can miss holes that are trapped on separate anions, and the hybrid was given a further start for them only where its notes say so, on one choice of atoms. So a state with several holes may lie lower than any here, by some tenths of an eV or more, which would move or add levels on the valence band's side.", "A further hole began with its spin parallel to the others. "], "on DD-RSH-CAM": ["Our DFT code then relaxed the perfect cell and seven of the defect's structures in DD-RSH-CAM, on the same lattice. The perfect cell's atoms moved by up to 0.01 Å, which gained 0.05 eV, and the defect's structures were given the same moves beforehand. The valence-band top and the gap of 9.24 eV are DD-RSH-CAM's by our DFT code for the crystal's own cell, whose atoms were relaxed likewise, but on a k-mesh and with its symmetry kept. That narrowed the gap by 0.02 eV. DD-RSH-CAM's share of exact exchange falls from 100% at short range to 34% at long range, which is the inverse of the crystal's electronic permittivity, and is half way between at 0.3 Å.", "At each structure's end our DFT code searched for a lower electronic state, with the net spin free. The atoms were held in that search, so it can miss a state that is lower only once they have moved. For the states that count it found none more than 0.03 eV lower.", "At a charge of +1 the defect was also relaxed from this hybrid's state at a charge of 0, with a further hole put on another O nearby, which gave no clearly lower state with that hole trapped.", "With r²SCAN, VASP also relaxed the states that are stable or nearly so in a larger supercell, of 182 atoms whose images lie 12.8 Å apart, and corrected them likewise. That changed their energies by −0.01 eV at −1 and −0.11 eV at −2. DD-RSH-CAM wasn't run in that cell, and its energies at those charges are given the same changes. Any other charge takes the change of the nearest one that was repeated without a trapped carrier. Where its own hole is spread and not trapped, that state takes the change of the one without it.", "As the Fermi level rises through the gap, the defect's charge goes from +2 to +1, then 0, then −1, then −2. (+2/+1) lies 1.26 eV above the valence-band top and 7.97 eV below the conduction-band bottom. (+1/0) lies 2.03 eV above the valence-band top and 7.21 eV below the conduction-band bottom. (0/−1) lies 3.13 eV above the valence-band top and 6.10 eV below the conduction-band bottom. (−1/−2) lies 3.43 eV above the valence-band top and 5.81 eV below the conduction-band bottom.", "Counting from the valence-band top, the study from r²SCAN's energies, in HSE06's gap of 7.2 eV, has (0/−1) not settled; (−1/−2) at 2.78 eV. That puts (−1/−2) 4.40 eV below HSE06's conduction-band bottom. That study's energy at a charge of −1 isn't plain r²SCAN's, whose self-interaction tends to spread a carrier. The trapped hole's energy is taken from its orbital, as calculated in the same structure without that carrier.", "At a charge of −2, it has 6 O at 2.08 to 2.12 Å, where Al had 6 O at 1.91 Å. At a charge of −1, with one unpaired electron and 85% of the atoms' spin on one O, it has 5 O at 1.91 to 2.08 Å, where Al had 6 O at 1.91 Å (of which 1 O is now 2.42 Å away). At a charge of 0, with two unpaired electrons and 85% of the atoms' spin on two O, it has 4 O at 1.87 to 2.04 Å, where Al had 6 O at 1.91 Å (of which 2 O are now 2.45 Å away), and lies 0.4 Å off the site. At a charge of +1, with one unpaired electron and 85% of the atoms' spin on one O, it has 5 O at 1.88 to 1.96 Å, where Al had 6 O at 1.91 Å (of which 1 O is now 2.51 Å away), and lies 0.4 Å off the site, and 2 O atoms have moved 0.7 to 0.8 Å off their sites, and two O have formed a bond of 1.46 Å. At a charge of +2, with four unpaired electrons and 85% of the atoms' spin on four O, it has 2 O at 1.76 Å, where Al had 6 O at 1.91 Å (of which 4 O are now 2.19 to 2.49 Å away), and lies 0.5 Å off the site.", "The defect's own relaxation in DD-RSH-CAM gained 1.38 eV at +2, 0.70 eV at +1, 1.46 eV at 0, 0.05 eV at −1 and 0.02 eV at −2. With self-interaction taken out, the study in r²SCAN traps a hole 2.78 eV from the valence-band top, at a charge of −1. Methods can differ by half an eV or more on such a carrier, even on one structure.", "At a charge of −1 the defect can capture an electron from the conduction-band bottom, which frees 5.81 eV. The atoms then move, by 1.7 amu^½ Å in mass-weighted distance, and give 1.66 eV to phonons, so the emission peaks at 4.15 eV. Of that relaxation, 0.47 eV is the correction for the cell's size, mostly for the ions' polarisation beyond it. The motion and its forces are only those within the cell. By the forces that set off that motion, the phonons' mean energy is 73 meV, and so the Huang–Rhys factor is 23. That makes the band 0.82 eV wide at half its height in the cold, and 0.87 eV at 300 K. The two states' parabolas cross 2.6 eV up, which is the classical barrier to capture without light. Any error in DD-RSH-CAM's gap passes into these energies. Stiff modes rule the phonons' mean energy, so the Huang–Rhys factor is a lower bound. This hybrid's light, as it's calculated here, wasn't checked against measurement.", "In our tests on oxides of Zn, Cd or main-group metals, DD-RSH-CAM's gap was usually wider than the measured one, in nine of them by 0.7 eV on average. So this gap may be too wide, and levels may lie nearer one edge or both than is given.", "The search can miss holes that are trapped on separate anions, and the hybrid was given a further start for them only where its notes say so, on one choice of atoms. So a state with several holes may lie lower than any here, by some tenths of an eV or more, which would move or add levels on the valence band's side.", "A further hole began with its spin parallel to the others. "]}, "run_times": ["HSE06 single point, with a search for lower states, in our DFT code, 2 runs (84 atoms): 110 to 163 s each on 8 vCPUs (AMD EPYC).", "HSE06 relaxation, with a search for lower states, in our DFT code, 9 runs (84 atoms): 75 to 4,603 s each on 8 vCPUs (AMD EPYC, Intel Xeon).", "HSE06 band edges of the host in our DFT code (14 atoms): 12 s on 16 vCPUs (AMD EPYC).", "HSE06 relaxation of the host's own cell in our DFT code (14 atoms): 20 s on 8 vCPUs (AMD EPYC).", "HSE06 band edges of the host in our DFT code (14 atoms): 80 s on 8 vCPUs (Intel Xeon).", "DD-RSH-CAM single point, with a search for lower states, in our DFT code, 2 runs (84 atoms): 132 to 335 s each on 8 vCPUs (AMD EPYC).", "DD-RSH-CAM relaxation, with a search for lower states, in our DFT code, 8 runs (84 atoms): 305 to 6,213 s each on 8 vCPUs (AMD EPYC, Intel Xeon).", "DD-RSH-CAM band edges of the host in our DFT code (14 atoms): 18 s on 16 vCPUs (AMD EPYC).", "DD-RSH-CAM relaxation of the host's own cell in our DFT code (14 atoms): 108 s on 8 vCPUs (Intel Xeon).", "DD-RSH-CAM band edges of the host in our DFT code (14 atoms): 52 s on 8 vCPUs (AMD EPYC).", "HSE06 single point of a reference in our DFT code, 2 runs (1 atoms): 10 to 11 s each on 8 vCPUs (AMD EPYC).", "r²SCAN single point, with a search for lower states, in our DFT code, 3 runs (84 atoms): 34 to 44 s each on 8 vCPUs (AMD EPYC).", "r²SCAN single point of a reference in our DFT code, 2 runs (1 atoms): 3 s each on 8 vCPUs (AMD EPYC)."]}